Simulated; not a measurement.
{"formula": "Fr2Mg2Po3", "space_group": "C2/m", "property": "refractive index and optical absorption", "method": {"name": "r²SCAN with spin–orbit coupling, by independent particles, with the shift that would give HSE06's gap without the coupling, and without excitons, local fields or phonons", "program": "dft", "known_error": "In our tests it missed 15 measured gaps of compounds of Tl, Pb or Bi by 0.4 eV on average, mostly too low, and eight refractive indices were 4% too high."}, "notes": ["Each transition is smeared by 0.1 eV, which limits how well an onset is placed.", "The remaining notes are on the crystal's structure and ground state.", "Nearly all the compounds of Fr and Po from which the hull is built are copies of like elements' compounds, so a missing competing phase is likelier than usual.", "The ground state's two gaps alone don't show whether spin–orbit coupling has inverted the bands.", "Without spin–orbit coupling, the gap in r²SCAN+rVV10 of a compound of Pb, Bi or Po can be far wider than the real one, as it is in PbTe and Bi₂Te₃.", "With spin–orbit coupling a gap in r²SCAN+rVV10 is usually too narrow, unless the bands are inverted, so it needn't be nearer the real one than the gap without."], "caution": "Some of these results are doubtful; see the notes after them.", "values": {"refractive_index_at_long_wavelengths": 2.45, "electronic_permittivity": 5.98, "refractive_index_at_589_nm": 2.68, "refractive_index_at_589_nm_by_polarisation": {"perpendicular to the ab plane": 2.66, "along b": 2.66, "along a": 2.73}, "birefringence_at_long_wavelengths": 0.03, "birefringence_at_589_nm": 0.076, "abbe_number": null, "onset_of_direct_absorption_at_1_per_μm_eV": 1.25, "onset_above_band_gap_eV": 0.27, "onset_of_direct_absorption_at_10_per_μm_eV": 2.68, "direct_absorption_at_589_nm_per_μm": 4.5, "efficiency_of_an_ideal_solar_cell_0.5_μm_thick_by_direct_absorption_percent": 23.8}, "structure": {"cell": {"a": 15.655, "b": 4.782, "c": 9.775, "beta": 123.33}, "sites": [["Fr", "4i", 0.4317, 0, 0.6489], ["Mg", "4i", 0.1963, 0, 0.0648], ["Po", "2a", 0, 0, 0], ["Po", "4i", 0.1862, 0, 0.7557]], "relaxed_in": "r²SCAN+rVV10", "starting_structure": "a guess, made by putting other elements into another crystal's structure, with its cell estimated from like compounds, by learned potentials and a fit to DFT's volumes"}, "ground_state": {"method": "r²SCAN+rVV10", "program": "dft", "energy_above_hull_meV_per_atom": 45, "magnetic_order": "none"}, "notes_on_the_results": {"notes": ["Every transition is moved up by 0.17 eV, which without the coupling would make the least direct gap 1.42 eV, as in HSE06. The coupling narrows r²SCAN's least direct gap by 0.40 eV, to 0.85 eV, which the shift makes 1.02 eV. It narrows r²SCAN's band gap by 0.37 eV, and the same change turns the 1.35 eV in HSE06 into 0.99 eV.", "Some polarisation reaches 1 per μm at 1.21 eV, and at 1.33 eV all of them do, a spread of 0.11 eV. The first polarisation lies along b and the last at 44° from a, 90° apart.", "Up to 8 eV, the mean ε₂, smoothed by 0.1 eV, has a peak of 7.6 at 4.9 eV.", "Light of 589 nm lies above the direct gap, so the index there is the real part of a complex one, which we haven't tested and which can change fast with the wavelength. The mean index rises by 0.2395 from 656 to 486 nm, for an Abbe number of 7.0, which doesn't count, since the crystal absorbs at or near those wavelengths.", "Sunlight (AM1.5G) offers 49.1 mA/cm² above the band gap of 0.99 eV, of which a film 500 nm thick on a mirror, with no reflection at its front, absorbs 37.5. With only the radiative loss of a perfect absorber with that gap, a film's efficiency would be 23.8%.", "Without the coupling, by the same functional and shift, absorption would reach 1 per μm at 2.01 eV, which is 0.66 eV above its band gap of 1.35 eV; the spread between polarisations would be 0.58 eV; at 589 nm the absorption would be 1.3 per μm and the index 2.62; a film's efficiency would be 18.9%."]}, "run_times": {"this_property": ["r²SCAN single point, 2 runs (7 atoms): 18 s (36 k-points) and 41 s (135 k-points) on 4 vCPUs (Intel Xeon).", "r²SCAN single point with band energies, 3 runs (7 atoms, 36 k-points): from 19 s (bands at 11 k-points) to 59 s (bands at 86 k-points) on 4 vCPUs (Intel Xeon), summing to 1.7 min.", "HSE06 single point with band energies (7 atoms, 54 k-points, bands at 2 k-points): 50 s on 32 vCPUs (Intel Xeon).", "r²SCAN+SOC single point with band energies (7 atoms, 36 k-points, with a search for the band edges over many further k-points): 7.2 min on 16 vCPUs (Intel Xeon).", "r²SCAN+SOC single point with independent-particle optics (7 atoms, 135 k-points, 1,080-point k-mesh for the optics, 102 empty bands): 47 min on 16 vCPUs (Intel Xeon).", "r²SCAN single point with independent-particle optics (7 atoms, 135 k-points, 1,080-point k-mesh for the optics, 51 empty bands): 2.4 min on 16 vCPUs (Intel Xeon).", "r²SCAN single point with independent-particle optics (7 atoms, 60 k-points, 51 empty bands, k·p interpolation between the k-points): 12 min on 4 vCPUs (Intel Xeon).", "Together these used 17 vCPU-hours."]}}